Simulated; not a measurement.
{"formula": "CsH5I2O6F4", "space_group": "P2_1/c", "property": "band gap under pressure", "method": {"name": "r²SCAN, from cells of slightly less and more volume with the shape and atoms relaxed, at 0 K", "program": "dft", "known_error": "In our tests of r²SCAN on nine mostly stiff crystals without moments, the gap's dE/d ln V was on average 1.0 eV from the measured one and its dE/dP 7 meV per GPa, though a soft crystal's error per GPa can be many times that."}, "notes": ["The slopes leave out spin–orbit coupling, which can change them.", "The remaining notes are on the crystal's structure and ground state.", "The gap in r²SCAN is typically 20 to 30% too narrow, by our tests.", "With spin–orbit coupling a gap in r²SCAN is usually too narrow, so it needn't be nearer the real one than the gap without."], "values": {"gap_slope_with_pressure_meV_per_GPa": -92.8, "gap_slope_with_log_volume_eV": 1.73, "least_direct_gap_slope_with_log_volume_eV": 1.73, "hydrostatic_bulk_modulus_GPa": 18.6}, "structure": {"cell": {"a": 4.501, "b": 7.914, "c": 13.92, "beta": 91.22}, "sites": [["Cs", "2a", 0, 0, 0], ["H", "2c", 0, 0, 0.5], ["H", "4e", 0.1696, 0.0751, 0.3933], ["H", "4e", 0.1878, 0.5778, 0.1048], ["I", "4e", 0.4859, 0.1892, 0.7058], ["O", "4e", 0.0044, 0.5992, 0.0659], ["O", "4e", 0.095, 0.2181, 0.7033], ["O", "4e", 0.486, 0.0273, 0.3363], ["F", "4e", 0.4824, 0.0947, 0.8396], ["F", "4e", 0.5091, 0.241, 0.0678]], "relaxed_in": "r²SCAN", "starting_structure": "a measured one from the Crystallography Open Database"}, "ground_state": {"method": "r²SCAN", "program": "dft", "energy_above_hull_meV_per_atom": 0, "band_gap_eV": 4.53, "band_gap_with_spin_orbit_eV": 4.4, "magnetic_order": "none"}, "notes_on_the_results": {"notes": ["With 2% less and more volume (steps of 0.02 in ln V), and the shape and atoms relaxed, the pressure changes by +0.39 and −0.35 GPa, which is a bulk modulus of 18.6 GPa. Each 1% of volume changes a by 0.17%, b by 0.41% and c by 0.42%, and the angles too.", "The r²SCAN gap changes by −35 meV when squeezed and by +34 meV when stretched, so dE/d ln V is 1.73 eV and dE/dP is −92.8 meV per GPa.", "The gap stays direct, so the least direct gap has nearly the same slope."]}, "run_times": {"this_property": ["r²SCAN relaxation in a fixed cell, 9 runs (36 atoms, 84 k-points): from 16 s (1 step) to 56 s (7 steps) on 16 vCPUs, summing to 5.6 min.", "r²SCAN single point with band energies, 3 runs (36 atoms, 24 k-points): from 12 s (bands at 33 k-points) to 13 s (bands at 41 k-points) on 16 vCPUs (AMD EPYC), summing to 38 s.", "Together these used 1.7 vCPU-hours."]}}